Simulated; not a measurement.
{"series": "HCO* → CH* + O* on Ir(111)", "what_changes": "the layer that covers the face", "about": "These values are gathered from the members' own records, and the series may have further members that aren't given here. A pair of members is compared in the methods that have both. The methods disagree on it if two put it in opposite orders, each by more than any stated margin, and it's otherwise too close to tell if one is within that margin. Signs are counted likewise. A percentage is null where the mean size is within the margin. Agreement between methods doesn't show that they're right.", "quantities": [{"quantity": "the top above the reactants, in eV", "methods_and_checks": ["Plane-wave PAW DFT. rev-vdW-DF2 made the structures and vibrations, from starts that learned potentials proposed, and r²SCAN+rVV10, optB88-vdW and RPBE are single points on those structures. optB88-vdW is close kin to rev-vdW-DF2, so their agreement shows little. RPBE has no dispersion, so it binds large fragments too weakly, to the slab and to each other. A star marks what is adsorbed. Energies are electronic, with no zero-point energy unless they say so. PET-MAD ran with D3 dispersion. A covered cell keeps its whole layer, and no barrier to getting through that is counted. Against 15 barriers of small molecules on Ru, Rh, Ir and NiAl, derived from measurements (three are those of functionals that match molecular beams, one of them RPBE), the mean absolute error was 0.41 eV (46% of the mean size) in rev-vdW-DF2, 0.50 (55%) in r²SCAN+rVV10, 0.35 (39%) in optB88-vdW and 0.16 (18%) in RPBE. On average rev-vdW-DF2 put the 7 from the gas 0.56 eV (77%) too low, the 5 splittings on the surface 0.29 eV (31%) too low and the 3 recombinations 0.28 eV (22%) too high. In rev-vdW-DF2, 29 differences between them of over 0.2 eV (0.87 on average) were 58% off, and 86% had the right sign. So rev-vdW-DF2 missed our pass mark (0.2 eV and 25%, with differences under 50% off and 85% right in sign). RPBE met it. Trends between faces are barely tested. No measured case had a halogen, a precursor or a large ligand, or was on Mo or a silicide. That check is of clean faces. Among spectators only two values were checked, water's binding among O on Ru and CO's barrier to burning among O on Rh (with 0.44 of a layer, against the measured 0.5), and the mean absolute error was 0.18 eV (20% of the mean size) in rev-vdW-DF2, 0.33 (37%) in r²SCAN+rVV10, 0.18 (21%) in optB88-vdW and 0.27 (30%) in RPBE. These are too few for a pass."], "members": [{"member": "none", "rev-vdW-DF2": 1.42, "r²SCAN+rVV10": 1.48, "optB88-vdW": 1.48, "RPBE": 1.55}, {"member": "CH*, 6 in the cell, or 5.8 a nm²", "note": "Its own record lists doubts.", "rev-vdW-DF2": 1.86, "r²SCAN+rVV10": 1.95, "optB88-vdW": 1.92, "RPBE": 1.95}, {"member": "O*, 8 in the cell, or 7.8 a nm²", "rev-vdW-DF2": 1.85, "r²SCAN+rVV10": 1.95, "optB88-vdW": 1.89, "RPBE": 1.96}], "agreement": {"margin": 0.05, "all methods but RPBE": {"on_each_member's_sign": {"agree": 3, "disagree": 0}, "on_each_pair's_order": {"agree": 2, "disagree": 0, "too_close_to_tell": 1}}, "all methods": {"on_each_member's_sign": {"agree": 3, "disagree": 0}, "on_each_pair's_order": {"agree": 2, "disagree": 0, "too_close_to_tell": 1}}, "r²SCAN+rVV10 against rev-vdW-DF2": {"on_each_member's_sign": {"agree": 3, "disagree": 0}, "on_each_pair's_order": {"agree": 2, "disagree": 0, "too_close_to_tell": 1}, "mean_difference": 0.0833, "mean_absolute_difference_as_percent_of_the_mean_size": 4.9, "mean_absolute_difference_in_changes_between_members_as_percent_of_their_mean_size": 9.1}, "optB88-vdW against rev-vdW-DF2": {"on_each_member's_sign": {"agree": 3, "disagree": 0}, "on_each_pair's_order": {"agree": 2, "disagree": 0, "too_close_to_tell": 1}, "mean_difference": 0.0533, "mean_absolute_difference_as_percent_of_the_mean_size": 3.1, "mean_absolute_difference_in_changes_between_members_as_percent_of_their_mean_size": 4.5}, "RPBE against rev-vdW-DF2": {"on_each_member's_sign": {"agree": 3, "disagree": 0}, "on_each_pair's_order": {"agree": 2, "disagree": 0, "too_close_to_tell": 1}, "mean_difference": 0.11, "mean_absolute_difference_as_percent_of_the_mean_size": 6.4, "mean_absolute_difference_in_changes_between_members_as_percent_of_their_mean_size": 9.1}}}]}